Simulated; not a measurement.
{"formula": "Ca6SbAs3", "space_group": "Cmc2_1", "property": "relaxed structure and formation energy", "method": {"name": "r²SCAN+rVV10", "program": "dft"}, "notes": ["A learned potential took the relaxation's first steps, and DFT finished it. No distortion of lower symmetry was looked for, except any that an order of spins or orbitals brings, so the crystal may be unstable against one.", "The values with spin–orbit coupling rest on a further run, with no atom moved. All the others leave it out.", "The hull is built from a list of measured and predicted phases of these elements, in the same method. Most of those were relaxed by a learned potential and then loosely by DFT, which in a few left the potential's cell as it was.", "A label such as Ca1 counts that element's sites, in the structure's order.", "The formation energy is relative to fcc Ca, rhombohedral Sb and grey As.", "Our list of phases has no other structure of this formula, so none was compared.", "Without spin–orbit coupling, a narrow gap in r²SCAN+rVV10 of a compound of Sb, Te, Hg or Tl can be too wide as well as too narrow."], "structure": {"cell": {"a": 11.137, "b": 14.524, "c": 7.53}, "sites": [["Ca", "4a", 0, 0.0139, 0], ["Ca", "4a", 0, 0.2181, 0.3364], ["Ca", "8b", 0.1659, 0.4769, 0.4245], ["Ca", "8b", 0.1786, 0.2726, 0.9651], ["Sb", "4a", 0, 0.1726, 0.7197], ["As", "4a", 0, 0.3989, 0.152], ["As", "8b", 0.1963, 0.1077, 0.2127]], "relaxed_in": "r²SCAN+rVV10", "before_relaxation": {"source": "a calculated one from the Alexandria database", "space_group": "Cmc2_1", "cell": {"a": 11.237, "b": 14.649, "c": 7.592}, "sites": [["Ca", "4a", 0, 0.0146, 0], ["Ca", "4a", 0, 0.2182, 0.334], ["Ca", "8b", 0.1665, 0.4766, 0.4197], ["Ca", "8b", 0.1777, 0.2726, 0.9613], ["Sb", "4a", 0, 0.1714, 0.7171], ["As", "4a", 0, 0.3992, 0.1478], ["As", "8b", 0.1971, 0.1085, 0.2091]]}}, "values": {"formation_energy_eV_per_atom": -1.257, "energy_above_hull_meV_per_atom": 86, "cohesive_energy_eV_per_atom": 3.78, "band_gap_eV": 1.14, "gap_is_direct": false, "least_direct_gap_eV": 1.21, "density_g_per_cm3": 3.2, "volume_Å3_per_atom": 30.45, "magnetic_order": "none", "formation_energy_with_spin_orbit_eV_per_atom": -1.257, "band_gap_with_spin_orbit_eV": 1.1, "least_direct_gap_with_spin_orbit_eV": 1.14, "dimensions_of_bonding": 3, "is_polar": true, "nearest_neighbours_Å": {"Ca–As": 2.87, "Ca–Sb": 2.96}, "neighbours": {"Ca1": "4 As (2 at 3.03 and 2 at 3.55 Å) and 2 Sb at 3.13 and 3.17 Å", "Ca2": "3 As (2 at 2.87 and 1 at 2.97 Å) and 1 Sb at 2.96 Å [CaAs₃Sb, with angles of 99, 101, 110 and 131°]", "Ca3": "4 As at 2.92 to 3.10 Å [CaAs₄, with angles of 98 to 132°]", "Ca4": "3 As (1 at 2.93, 1 at 3.04 and 1 at 3.05 Å) and 1 Sb at 3.08 Å [CaAs₃Sb, with angles of 92 to 147°]", "Sb": "5 Ca at 2.96 to 3.17 Å", "As1": "7 Ca at 2.97 to 3.10 Å", "As2": "7 Ca (6 at 2.87 to 3.04 and 1 at 3.55 Å)"}, "shortest_distances_of_other_pairs_Å": {"Ca–Ca": 3.52}, "lowest_mixture_of_other_formulas": [{"formula": "Ca3As2", "space_group": "Pnma", "share_of_atoms": 0.731, "formation_energy_eV_per_atom": -1.382, "structure_is_from": "our own calculations"}, {"formula": "Ca16Sb11", "space_group": "P-42_1m", "share_of_atoms": 0.208, "formation_energy_eV_per_atom": -1.224, "structure_is_from": "Alexandria"}, {"formula": "Ca5Sb2As", "space_group": "Pnma", "share_of_atoms": 0.061, "formation_energy_eV_per_atom": -1.268, "structure_is_by_analogy": true}], "energy_above_that_mixture_meV_per_atom": 86}, "notes_on_the_results": {"notes": ["Through its 3 to 4 As, each Ca shares edges with 2 to 6 Ca, and corners with 10 to 14 Ca (Ca–As–Ca 80 to 162°). That count leaves out Sb.", "No moments survive from a start with parallel spins.", "The band gap is indirect, from a point near k = (0, 0, 0.36) to Γ. At their nearest, the two edges' k-points lie 0.30 Å⁻¹ apart. The least direct gap lies at Γ. Here k is in the reciprocal axes of the conventional cell."], "on_the_method": {"known_error": "On compounds with a large volume per atom in our tests, it missed measured formation enthalpies by 0.06 eV per atom and volumes by 1.7% on average. Its competing phases and elements may have used any of our builds. Put on one zero, their energies agreed within 0.13 meV per atom in nine of ten, but about one magnetic run in fifty ended in another state."}}, "run_times": {"relaxation_and_ground_state": ["The learned potential PET-MAD, first guess at the structure, which DFT may not use (20 atoms): 12 s on 4 vCPUs (AMD EPYC).", "r²SCAN+rVV10 single point, 2 runs (20 atoms): 17 s (3×3×3 k-mesh, spin-polarised) and 18 s (72 k-points) on 16 vCPUs (AMD EPYC).", "r²SCAN+rVV10 single point (20 atoms, 16 k-points): 21 s on 4 vCPUs (AMD EPYC).", "r²SCAN+rVV10 relaxation (20 atoms, 3×3×3 k-mesh, 5 steps): 21 s on 16 vCPUs (AMD EPYC).", "r²SCAN+rVV10 single point with band energies, 2 runs (20 atoms, 3×3×3 k-mesh): 21 s (bands at 26 k-points) and 33 s (bands at 47 k-points) on 16 vCPUs (AMD EPYC).", "r²SCAN+rVV10+SOC single point with band energies (20 atoms, 16 k-points, bands at 12 k-points): 46 s on 16 vCPUs (AMD EPYC).", "Together these used 44 vCPU-minutes."]}}